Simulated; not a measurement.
{"formula": "Ca3Cd3CoO8", "space_group": "R-3m", "property": "magnetocrystalline anisotropy and orbital moments", "method": {"name": "r²SCAN with spin–orbit coupling, by second variation with a local stand-in for r²SCAN's exchange–correlation kernel in the spins' response", "program": "dft", "known_error": "Our tests hardly cover such a crystal, and so don't give its error."}, "notes": ["These values belong to the calculated collinear order, which may well not be the real one, and another order would have others.", "Spin–orbit coupling is added to the collinear state by second variation. In r²SCAN the spin moments within atomic spheres are Co ±0.94 μB. This calculation leaves out the U, so its moments and gap differ from the ground state's. Without spin–orbit coupling, and on a rough k-mesh, the gap is about 0.9 eV.", "Orbital moments are means over a site's atoms, within atomic spheres, in second variation, and positive where parallel to the atom's spin.", "The finest k-mesh has 256 points, with 217 empty bands and a smearing of 0.05 eV.", "The anisotropy is for 0 K, and includes the dipolar energy. We haven't tested the orbital moments against measurements.", "The remaining notes are on the crystal's structure and ground state.", "In our tests on oxides, the gap in r²SCAN with a U missed measured ones by 0.5 eV on average, and was about as often too wide as too narrow.", "r²SCAN+U can choose the wrong magnetic order, or give one to a crystal that really has none."], "caution": "Some of these results are doubtful; see the notes after them.", "structure": {"cell": {"a": 6.603, "c": 15.938}, "sites": [["Ca", "9d", 0.5, 0, 0.5], ["Cd", "9e", 0.5, 0, 0], ["Co", "3a", 0, 0, 0], ["O", "6c", 0, 0, 0.2492], ["O", "18h", 0.1394, 0.8606, 0.0694]], "relaxed_in": "r²SCAN+U (U = 2.3 eV on Co)", "starting_structure": "a calculated one from the Alexandria database"}, "values": {"anisotropy_constant_MJ_per_m3": 0.034, "anisotropy_energy_meV_per_magnetic_atom": 0.043, "easy_axis": "[110]", "hard_axis": "[1 −1 0.20]", "direction_is_clear_of_the_known_error": false, "orbital_moments_μB": {"spins along [110]": {"Co": 0.055}, "spins along [−0.38 0.38 1]": {"Co": 0.039}}}, "ground_state": {"method": "r²SCAN+U", "program": "dft", "energy_above_hull_meV_per_atom": 55, "magnetic_order": "antiferromagnetic"}, "notes_on_the_results": {"notes": ["In the calculated order, spins are opposed in 2/3 of the Co–Co pairs at 6.54 Å and in 2/3 at 6.60 Å. The real crystal's pattern can be another.", "These values may be far off, even in sign, since it is an insulator whose Co has 3 of one spin's d orbitals, and 2 of the other's, over 80% full.", "The easiest direction comes out as [110]. Spins along [−0.38 0.38 1] cost 0.043 meV per magnetic atom more, and along [1 −1 0.20], the hardest, 0.082. The barrier between the first two is K = 0.0345 MJ/m³. K is less than semilocal functionals usually miss by in an insulator, so which direction is easier isn't settled. The order has less symmetry than the crystal, and this is for the domain whose spins are reversed by the shortest step along [211] and kept by that along [1 −1 −1].", "In meV per magnetic atom, the energy along [−0.38 0.38 1] less that along [110] is made of +0.043 from spin–orbit coupling in second variation and +0.000 from the dipolar fields of every atom's moment, an anion's too (without a sample's shape). Half the change in each element's spin–orbit energy is Ca +0.002, Cd +0.004, Co +0.058, O −0.013. That splits what two elements cause together equally between them, and would add up to the first part if second order were exact.", "The DFT code's own check of how the spins respond is poor here, so second variation may be far off a self-consistent result."]}, "run_times": {"this_property": ["r²SCAN single point with force-theorem magnetic anisotropy, 3 runs (30 atoms, spin-polarised): from 71 s (24 k-points) to 11 min (32 k-points) on 16 vCPUs (Intel Xeon), summing to 21 min.", "pymatgen, Ewald sums of magnetic dipoles: 1 s on 4 vCPUs (AMD EPYC).", "Together these used 5.5 vCPU-hours."]}}